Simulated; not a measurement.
{"formula": "FrBaTaS4", "space_group": "P2_1/m", "property": "refractive index and optical absorption", "method": {"name": "r²SCAN+rVV10 by independent particles, moved to HSE06's gap, without excitons, local fields, phonons or spin–orbit coupling", "program": "dft", "known_error": "In our tests on 54 crystals with direct gaps over 1.2 eV, it missed the refractive index measured below the gap by 3% on average, while Abbe numbers were about a quarter too high, and absorption near the edge was often only half the measured."}, "notes": ["The onsets share the error of HSE06's gap. In our tests on 150 semiconductors to which it gave 1 to 4 eV, HSE06 missed the measured gap by 0.3 eV on average, and was up to about 1 eV too narrow in ionic ones.", "Coordinates of k are in the reciprocal axes of the conventional cell.", "The remaining notes are on the crystal's structure and ground state.", "Nearly all the compounds of Fr from which the hull is built are copies of like elements' compounds, so a missing competing phase is likelier than usual.", "The gap in r²SCAN+rVV10 is typically 20 to 30% too narrow, by our tests."], "structure": {"cell": {"a": 6.807, "b": 7.074, "c": 10.044, "beta": 110.75}, "sites": [["Fr", "2e", 0.1551, 0.25, 0.4134], ["Ba", "2e", 0.2825, 0.25, 0.972], ["Ta", "2e", 0.6736, 0.25, 0.7989], ["S", "2e", 0.857, 0.25, 0.0382], ["S", "2e", 0.8971, 0.25, 0.6777], ["S", "4f", 0.5395, 0.0061, 0.2482]], "relaxed_in": "r²SCAN+rVV10", "starting_structure": "a guess, made by putting other elements into another crystal's structure, with its cell estimated from like compounds, by learned potentials and a fit to DFT's volumes"}, "values": {"refractive_index_at_long_wavelengths": 2.14, "electronic_permittivity": 4.57, "refractive_index_at_589_nm": 2.24, "refractive_index_at_589_nm_by_polarisation": {"at 32° from c": 2.2, "along b": 2.24, "at 12° from a": 2.28}, "birefringence_at_long_wavelengths": 0.063, "birefringence_at_589_nm": 0.079, "abbe_number": 15, "onset_of_direct_absorption_at_1_per_μm_eV": 3.67, "onset_above_band_gap_eV": 0.1, "onset_of_direct_absorption_at_10_per_μm_eV": 4.04, "direct_absorption_at_589_nm_per_μm": 0, "efficiency_of_an_ideal_solar_cell_0.5_μm_thick_by_direct_absorption_percent": 0.6}, "ground_state": {"method": "r²SCAN+rVV10", "program": "dft", "energy_above_hull_meV_per_atom": 0, "magnetic_order": "none"}, "notes_on_the_results": {"notes": ["Every transition is moved up by 0.62 eV, which makes the least direct gap 3.65 eV, as in HSE06. The band gap in HSE06 is 3.57 eV, and without phonons nothing is absorbed between the two.", "The transition across r²SCAN+rVV10's least direct gap, at a point near k = (0.36, 0, −0.37), is weak: its Kane energy 2|p|²/m is 0.27 eV, as a mean over polarisations. The first transition at that point whose mean Kane energy is 1 eV or more lies 0.53 eV higher.", "Some polarisation reaches 1 per μm at 3.65 eV, and at 3.97 eV all of them do, a spread of 0.32 eV. The first polarisation lies along b and the last at 43° from c, 90° apart.", "Up to 11 eV, the mean ε₂, smoothed by 0.1 eV, has peaks of 6.0 at 4.8 eV and 5.0 at 7.1 eV."]}, "run_times": {"this_property": ["HSE06 single point with band energies (14 atoms, 24 k-points, bands at 7 k-points): 22 s on 32 vCPUs (Intel Xeon).", "r²SCAN+rVV10 single point with independent-particle optics, 2 runs (14 atoms, 36 k-points): 91 s (1 k-point for the optics, 53 empty bands) and 27 min (99 empty bands, k·p interpolation between the k-points) on 4 vCPUs (Intel Xeon).", "Together these used 2.1 vCPU-hours."]}}